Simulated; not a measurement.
{"formula": "Na2Te", "space_group": "Fm-3m", "property": "the band gap in LAK, TASK, mTASK or HLE17, semilocal stand-ins for a hybrid", "method": {"name": "a meta-GGA made for gaps, starting from the crystal as relaxed in r²SCAN+rVV10", "program": "VASP 6.6.1", "settings": {"functional": "LAK"}, "run_in": "LAK", "in_general": "Each meta-GGA is self-consistent on the ground state's structure and magnetic order, without spin–orbit coupling. In our tests against measured gaps, mean errors for s–p semiconductors and wide-gap insulators were: TASK +0.1 and −0.5 eV, mTASK +0.4 and +0.5, LAK −0.2 and −2.4, HLE17 −0.3 and −1.7, and r²SCAN −0.6 and −2.5. All were low for oxides with empty d shells, and TASK averaged −0.7 in oxides and fluorides. VASP gives the levels, and our own scripts find the band edges. Any check in GPAW calls Libxc through a wrapper of our own for LAK and HLE17, and makes some of its PAW files afresh."}, "values": {"band_gap_in_LAK_in_eV": 2.9, "excess_of_the_least_direct_gap_over_the_band_gap_in_LAK_in_eV": 0}, "structure": {"cell": {"a": 7.239}, "sites": [["Na", "8c", 0.25, 0.25, 0.25], ["Te", "4a", 0, 0, 0]], "relaxed_in": "r²SCAN+rVV10", "starting_structure": "a measured one from the Crystallography Open Database"}, "notes_on_the_results": {"notes": ["Band gap in LAK, by VASP, on the structure that r²SCAN+rVV10 gave: 2.90 eV, direct, at Γ.", "Band gap in r²SCAN+rVV10 itself, by our DFT code in the ground state: 2.64 eV, direct, at Γ."]}, "run_times": {"this_calculation": ["VASP, LAK ground state and band-edge search (3 atoms, 5×5×5 k-mesh): 28 s on 16 vCPUs (Intel Xeon)."]}}